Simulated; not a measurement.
{"formula": "RbAgRuCl6", "space_group": "C2", "property": "effective masses", "method": {"name": "r²SCAN+rVV10 without spin–orbit coupling or phonons, as the bare bands' conductivity masses, averaged over each edge's carriers at 300 K", "program": "The DFT code and BoltzTraP2 26.3.1"}, "notes": ["A carrier's mass is the harmonic mean over directions.", "The distance to the next band is the least at one k-point, among the states within 0.1 eV of the edge.", "A density-of-states mass is that of one band with both spins which would hold as many carriers.", "The moments are held in their order, which a real crystal may have lost at 300 K. Another order, even of nearly the same energy, can halve or double a heavy mass.", "Coordinates of k are in the reciprocal axes of the conventional cell.", "The remaining notes are on the crystal's structure and ground state.", "Without a U, the gap in r²SCAN+rVV10 of a compound with moments on an open d shell can be several times too narrow.", "r²SCAN+rVV10 can choose the wrong magnetic order, or give one to a crystal that really has none."], "caution": "Some of these results are doubtful; see the notes after them.", "values": {"electron_mass_mₑ": 3.9, "electron_masses_by_direction_mₑ": {"along b": 2.9, "at 11° from [101]": 3.8, "at 24° from c": 6.0}, "electron_density_of_states_mass_mₑ": 3.3, "effective_density_of_conduction_states_at_300_K_per_cm3": 1.5e+20, "conduction_bottom_at": "zone-boundary point k = (1, 0, 0)", "distance_to_the_next_conduction_band_of_its_spin_eV": 0.01, "distance_to_the_conduction_bottom_of_the_other_spin_eV": 1.42, "hole_mass_mₑ": 3.2, "hole_masses_by_direction_mₑ": {"along c": 2.5, "along b": 2.6, "normal to the bc plane": 7.2}, "hole_density_of_states_mass_mₑ": 2.7, "effective_density_of_valence_states_at_300_K_per_cm3": 1.1e+20, "valence_top_at": "near k = (0.74, 0.01, 0.24)", "distance_to_the_next_valence_band_of_its_spin_eV": 0.04, "distance_to_the_valence_top_of_the_other_spin_eV": 0.32}, "structure": {"cell": {"a": 13.304, "b": 11.274, "c": 6.898, "beta": 107.69}, "sites": [["Rb", "2a", 0, 0, 0], ["Rb", "2b", 0, 0.429, 0.5], ["Ag", "4c", 0.2416, 0.6269, 0.2034], ["Ru", "4c", 0.2478, 0.224, 0.2591], ["Cl", "4c", 0.1181, 0.1671, 0.4125], ["Cl", "4c", 0.1199, 0.2499, 0.942], ["Cl", "4c", 0.1221, 0.6971, 0.432], ["Cl", "4c", 0.1236, 0.7731, 0.8943], ["Cl", "4c", 0.2229, 0.4179, 0.3445], ["Cl", "4c", 0.2359, 0.5262, 0.8327]], "relaxed_in": "r²SCAN+rVV10", "starting_structure": "a calculated one from the Alexandria database"}, "ground_state": {"method": "r²SCAN+rVV10", "program": "dft", "energy_above_hull_meV_per_atom": 56, "magnetic_order": "ferromagnetic", "kind_of_order_is_decided_in_this_method": false}, "notes_on_the_results": {"notes": ["HSE06 puts the conduction bottom at Γ, so the electrons' masses may differ from these.", "HSE06 puts the valence top near k = (0.83, 0, 0.18), so the holes' masses may differ from these.", "The gap of these bands, 0.20 eV, is well under HSE06's, 1.42, so their edges may be other states than the real ones, or have other shapes.", "The remaining notes are on the crystal's structure and ground state.", "The crystal's relaxation began in space group P312 with 9 atoms in the primitive cell, and didn't keep that symmetry.", "The magnetic order is undecided, since an order that lay near or below parallel spins in rougher runs has no final run on this structure.", "The ground state leaves out spin–orbit coupling, which is strong on Ru, and can change or remove the moments, and with them the order and any gap."], "on_the_method": {"known_error": "We have no test on magnets or on bands as narrow as its electrons' and holes', whose masses depend strongly on the functional, and whose real carriers often hop as small polarons."}}, "run_times": {"this_property": ["r²SCAN+rVV10 single point with band energies, 6 runs (18 atoms, 90 k-points, spin-polarised): from 59 s (bands at 2 k-points) to 4.8 min (bands at 320 k-points) on 16 vCPUs, summing to 15 min.", "BoltzTraP2, band interpolation and Boltzmann transport (18 atoms, 8 bands, 370 irreducible k-points): 4 s on 4 vCPUs (AMD EPYC).", "Together these used 4.0 vCPU-hours."]}}